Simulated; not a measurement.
{"formula": "SrCaNi4", "space_group": "F-43m", "property": "magnetic ground state among collinear orders", "method": {"name": "r²SCAN", "program": "dft", "known_error": "On metals of V to Ni other than oxides and halides in our tests, it told rightly whether a magnet has a net moment or is an antiferromagnet in 82 of 96, made strong magnets' net moments 14% too large on average, and gave moments to 13 of 22 that have no magnetic order. Its competing phases and elements may have used any of our builds. Put on one zero, their energies agreed within 0.13 meV per atom in nine of ten, but about one magnetic run in fifty ended in another state."}, "notes": ["The moments are spins alone, and a site's is that within a sphere whose radius is about 0.4 of its atom's shortest bond.", "Moments that are too large can reverse the polarisation's sign, as they do in iron.", "In our tests r²SCAN made most magnetic metals' net moments too large, a few by over half. A weak moment can be several times too large, and even a large one may not be real."], "caution": "Some of these results are doubtful; see the notes after them.", "values": {"magnetic_order": "ferromagnetic", "kind_of_order_is_decided_in_this_method": false, "net_moment_μB_per_formula_unit": 0.65, "magnetisation_T": 0.08, "site_moments_μB": {"Ni": 0.21}, "spin_polarisation_at_fermi_level_percent": -9, "list_of_orders": [{"order": "parallel spins", "energy_meV_per_magnetic_atom": 0}, {"order": "no moments", "energy_meV_per_magnetic_atom": 2.5}]}, "structure": {"cell": {"a": 7.238}, "sites": [["Sr", "4a", 0, 0, 0], ["Ca", "4c", 0.25, 0.25, 0.25], ["Ni", "16e", 0.6242, 0.6242, 0.6242]], "relaxed_in": "r²SCAN", "starting_structure": "a calculated one from the Alexandria database"}, "ground_state": {"method": "r²SCAN", "program": "dft", "energy_above_hull_meV_per_atom": 90}, "notes_on_the_results": {"notes": ["By their coarse meshes of k-points, the list's energies can be several meV off.", "The polarisation is averaged over about 0.1 eV, and is negative since it favours the minority spin.", "The magnetic order is undecided, since the lowest states are too close to rank with confidence. One of them has no moments, and the values are for another. DFT often gives a metal weak moments that the real one lacks, so this one's may not be real.", "This is the lowest state found from eight collinear starts. The list's distances and energies, per Ni, are from rougher runs with fewer k-points, on the structure relaxed from parallel spins. With the full k-points, and relaxed only where that promised a gain, the best other state lies 2.1 meV per Ni higher."]}}